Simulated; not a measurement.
{"formula": "AgIn6Sn2", "space_group": "C2/m", "property": "plasma frequency and Fermi velocity", "method": {"name": "r²SCAN", "program": "The DFT code and BoltzTraP2 26.3.1", "known_error": "In our tests on 28 metals, its plasma frequencies missed the measured ones by 13% in the median and were mostly too high, most of all in the magnets Fe and FeSn, at 1.7 and 2.6 times the measured."}, "notes": ["BoltzTraP2 interpolated the bands from 14853 irreducible k-points. The sums over the Fermi surface are at 300 K, without spin–orbit coupling. The plasma frequency is Drude's, unscreened. All electrons are taken to have one mean free path λ, which isn't calculated. Correlations that make electrons heavier are left out.", "The remaining notes are on the crystal's structure and ground state.", "r²SCAN puts grey tin, the reference for Sn, about 0.1 eV per atom too far below white tin, the metal (against the real difference in Mehl et al., arXiv:2010.07168). So a metal's formation energy can be about 0.1 eV too high for each Sn atom, as our fit to measured intermetallics also finds, with a wide scatter. That changes its energy above the hull only where elemental Sn is a competing phase."], "values": {"plasma_frequency_eV": 6.36, "rms_fermi_velocity_1e5_m_per_s": 10.0, "resistivity_times_mean_free_path_1e-16_ohm_m2": 13.0, "lowest_plasma_frequency_eV": 5.23, "highest_plasma_frequency_eV": 7.22, "resistivity_times_mean_free_path_along_best_axis_1e-16_ohm_m2": 10.5, "resistivity_times_mean_free_path_along_worst_axis_1e-16_ohm_m2": 17.5}, "structure": {"cell": {"a": 11.099, "b": 6.741, "c": 6.582, "beta": 102.67}, "sites": [["Ag", "2a", 0, 0, 0], ["In", "4i", 0.2953, 0, 0.1911], ["In", "8j", 0.0758, 0.2748, 0.3231], ["Sn", "4i", 0.1772, 0, 0.7169]], "relaxed_in": "r²SCAN", "starting_structure": "a calculated one from the Alexandria database"}, "ground_state": {"method": "r²SCAN", "program": "dft", "energy_above_hull_meV_per_atom": 94, "magnetic_order": "none"}, "notes_on_the_results": {"notes": ["The plasma frequency is 7.22 eV at 5° from the normal to the bc plane, 6.47 along b and 5.23 at 5° from c, with a root mean square of 6.36. On their own k-mesh, these sums have 0.41 states per eV and atom at the Fermi level.", "The resistivity times λ is 10.5 × 10⁻¹⁶ Ω m² at 7° from the normal to the bc plane, 12.9 along b and 17.5 at 7° from c, with a harmonic mean of 13.0."]}, "run_times": {"this_property": ["r²SCAN single point with band energies, 20 runs (9 atoms, 180 k-points): from 11 s (bands at 233 k-points) to 62 s (bands at 1,857 k-points) on 16 vCPUs (AMD EPYC), summing to 13 min.", "BoltzTraP2, band interpolation and Boltzmann transport, 4 runs (9 atoms): from 8 s (5 bands, 100 irreducible k-points) to 26 s (7 bands, 1,791 irreducible k-points) on 4 vCPUs (AMD EPYC), summing to 54 s.", "BoltzTraP2, band interpolation and Boltzmann transport, 2 runs (9 atoms, 7 bands): 82 s (5,441 irreducible k-points) and 12 min (14,853 irreducible k-points) on 32 vCPUs (Intel Xeon).", "Together these used 10 vCPU-hours."]}}